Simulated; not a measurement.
{"formula": "RuTaO4", "space_group": "I4_1md", "property": "optical response and colour of a metal", "method": {"name": "r²SCAN", "program": "dft", "known_error": "In our tests on 21 metals, its reflectance near 633 nm missed the measured one by 4 percentage points in the median, but by 19 to 28 in copper, TiN and AuAl₂, and in an earlier test by 38 in VN."}, "notes": ["The spectrum is that of independent particles, without local fields or spin–orbit coupling. The free electrons' damping isn't calculated, but taken as 0.1 eV. The transitions between bands are smeared by 0.1 eV, and their lifetimes, which would smooth peaks and dips, are left out.", "A reflectance is a flat surface's at normal incidence, and the colour is that of its mirror reflection in daylight. They and ε are means over polarisations. The film is free-standing and has that mean ε, and the sunlight is AM1.5G. The sphere is far smaller than the wavelength, and a value for a range is a mean over photon energy.", "These are the figures of the magnetic order that is given, and can change much with that order. The plasma energy and colour can be far off if the moments are false.", "The remaining notes are on the crystal's structure and ground state.", "Without a U, r²SCAN can turn an insulating oxide or halide with moments into a metal.", "The magnetic orders were compared without spin–orbit coupling, which is strong on Ru, and can change which is lowest.", "r²SCAN can give a metal moments that are too large, or that the real one lacks, and can choose the wrong order."], "caution": "Some of these results are doubtful; see the notes after them.", "values": {"unscreened_plasma_energy_of_free_electrons_eV": null, "polarisation_of_plasmon_and_onset": "none, as they are those of the mean ε", "lowest_plasmon_eV": null, "interband_onset_eV": null, "reflectance_percent": {"450 nm": 31, "550 nm": 28, "633 nm": 23, "650 nm": 22}, "permittivity_at_633_nm": {"ε1": 8.2, "ε2": 0.55}, "interband_ε2": {"0.5 eV": 9.9, "0.75 eV": 8.1, "1 eV": 10, "1.25 eV": 4.6, "1.5 eV": 1.3, "2 eV": 0.66, "3 eV": 5.6, "5 eV": 3.5}, "colour_CIELAB": {"L*": 59, "a*": -4, "b*": -4, "C*": 5}, "sunlight_absorbed_by_an_opaque_piece_percent": 74, "daylight_through_a_10_nm_film_percent": 67, "width_of_hyperbolic_range_eV": 0.0, "absorption_of_a_small_sphere_in_water_um2_per_um3": {"400 to 700 nm": 5.9, "700 to 1350 nm": 6.2}, "mean_interband_ε2_from_800_to_2500_nm": 6.9}, "structure": {"cell": {"a": 6.762, "c": 5.887}, "sites": [["Ru", "4a", 0, 0, 0], ["Ta", "4a", 0, 0, 0.4779], ["O", "8b", 0, 0.2011, 0.7364], ["O", "8b", 0, 0.2097, 0.2547]], "relaxed_in": "r²SCAN", "starting_structure": "a calculated one from the Alexandria database"}, "ground_state": {"method": "r²SCAN", "program": "dft", "energy_above_hull_meV_per_atom": 33, "magnetic_order": "ferromagnetic", "kind_of_order_is_decided_in_this_method": false}, "notes_on_the_results": {"notes": ["In this method it is a semimetal, whose few free carriers depend on how the Fermi level is smeared. Their plasma energy comes out about 0.7 eV (0.9 across c and 0.4 along c), which is too rough to count as a value, and the plasmon gets none either.", "Up to 8 eV, the mean ε₂ of the transitions between bands has local peaks of 10 at 0.4 eV, 10 at 1.0 eV, 7.8 at 3.8 eV and 7.4 at 6.6 eV. It is already over 1 at 0.3 eV, the lowest energy that is looked at, so no onset is given. But it falls under 1 higher up. Counting only energies below 5 eV, it stays there longest from 1.54 eV, and that stretch ends at 2.08 eV.", "At 633 nm, depending on the polarisation, it reflects 22% across c and 25% along c, a contrast of 3 points.", "Between 0.5 and 5 eV, a small sphere of it in water absorbs with its most prominent peak at 4.40 eV, where its cross-section for each volume is 37 μm² per μm³ and ε is 1.1 + 5.4i for the polarisation that absorbs most. The sphere's plasmon needs ε₁ near −3.5 and a small ε₂.", "From 7.57 eV to 8 eV, the highest that is looked at, ε₁ is negative for one polarisation and positive for another. But to count as hyperbolic it has to be larger in size than ε₂ in both, and no such range is 0.05 eV wide. Within that stretch it comes nearest at 7.78 eV, where ε is 0.46 + 5.2i across c and −0.53 + 6.4i along c.", "The remaining notes are on the crystal's structure and ground state.", "The magnetic order is undecided, since the lowest states are too close to rank with confidence.", "The gap depends on the order: in r²SCAN and on the same k-points, another state, with opposed spins and no net moment, has a gap of 0.33 eV."]}, "run_times": {"this_property": ["r²SCAN single point with independent-particle optics (12 atoms, 768 k-points, 65 empty bands, spin-polarised): 20 min on 16 vCPUs (AMD EPYC)."]}}